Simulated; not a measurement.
{"formula": "CaY4S7", "space_group": "Cm", "property": "orbital make-up of the electronic states", "method": {"name": "r²SCAN, with Löwdin's projections of the states", "program": "our DFT code", "known_error": "In our tests on 61 crystals, our DFT code and VASP agreed within 0.05 eV on a centre and 1 point on a share nine times in ten, but another choice of orbitals often changes a share by 10 to 60% of itself, and typically moves a centre by 0.1 eV, or by 0.3 for an early metal's d and 0.7 for a metal's p."}, "notes": ["Our DFT code projects the states on free atoms' orbitals, made orthogonal by Löwdin's method, and our own script averages over energy, so counts and shares are approximate.", "A shell's centre is the mean energy of the middle 80% of its filled states, over all its element's atoms, and its marks are the means around their 10% and 90% points. Its count includes its share of the bonds, so a formally empty shell has one too.", "Energies are from the valence-band top, and states are counted down to −17 eV. A shell may have gaps between its marks, so its centre is a mean and needn't be a level. Weight in a distant band can pull a mark far out, and the centre too.", "The shares of the highest filled and the lowest empty state are means over any states that are degenerate with them. Those within 0.3 eV can differ, since a flatter band nearby can outweigh that state.", "The rest of the states lies in shells that aren't named, such as most elements' outer s, or in no orbital, as between the atoms. Most metals' empty p shells aren't projected on, so their neighbours' counts and shares take in part of that weight.", "The empty d shell of Ca is projected on for the shares, and not for the counts.", "The d shells of Ca and Y are wide enough to take in part of the neighbours' states, so their weight in the filled states can be too high.", "The remaining notes are on the crystal's structure and ground state.", "The gap in r²SCAN is typically 20 to 30% too narrow, by our tests."], "structure": {"cell": {"a": 12.869, "b": 3.837, "c": 11.657, "beta": 104.87}, "sites": [["Ca", "2a", 0, 0, 0], ["Y", "2a", 0.1199, 0, 0.4189], ["Y", "2a", 0.2278, 0, 0.8439], ["Y", "2a", 0.4252, 0, 0.6193], ["Y", "2a", 0.8138, 0, 0.2283], ["S", "2a", 0.0755, 0, 0.632], ["S", "2a", 0.1613, 0, 0.2073], ["S", "2a", 0.3682, 0, 0.0683], ["S", "2a", 0.4616, 0, 0.3711], ["S", "2a", 0.6067, 0, 0.9023], ["S", "2a", 0.7786, 0, 0.4724], ["S", "2a", 0.8505, 0, 0.7697]], "relaxed_in": "r²SCAN", "starting_structure": "a calculated one from the Alexandria database"}, "values": {"filled_shells": {"Y 4d": {"electrons_per_atom": 1.7, "centre_eV": null, "lower_mark_eV": null, "upper_mark_eV": -1.2}, "S 3p": {"electrons_per_atom": 4.9, "centre_eV": -2.07, "lower_mark_eV": -3.5, "upper_mark_eV": -0.8}}, "shares_within_0.3_eV_of_the_valence_band_top_percent": {"S 3p": 94, "Y 4d": 4, "Ca 3d": 1, "the rest": 2}, "shares_within_0.3_eV_of_the_conduction_band_bottom_percent": {"Y 4d": 80, "S 3p": 11, "Ca 3d": 3, "the rest": 6}, "shares_of_the_highest_filled_state_percent": {"S 3p": 96, "Y 4d": 2, "the rest": 2}, "shares_of_the_lowest_empty_state_percent": {"Y 4d": 79, "S 3p": 10, "Ca 3d": 5, "the rest": 7}}, "ground_state": {"method": "r²SCAN", "program": "our DFT code", "energy_above_hull_meV_per_atom": 27, "magnetic_order": "none"}, "notes_on_the_results": {"notes": ["Part of Y 4d lies far down, among the s bands, which pull its lower mark down to −11.7 eV, and can pull its centre too, which comes out at −3.43 eV, so neither is given as a value."]}, "run_times": {"this_property": ["Our DFT code, r²SCAN single point with density of states, 2 runs (12 atoms, 147 k-points, 1,125-point k-mesh for the density of states): 56 to 68 s each on 16 vCPUs (AMD EPYC).", "Of these, the runs added for the analysis of the shells (methods run: r²SCAN) used 18 vCPU-minutes.", "Of these, the runs added for the analysis of the band edges (methods run: r²SCAN) used 15 vCPU-minutes.", "A calculation may also rest on runs that weren't added for it."]}}